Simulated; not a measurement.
{"formula": "KBr", "space_group": "Fm-3m", "property": "the elastic constants, and the bulk, shear and Young's moduli", "method": {"name": "small strains, starting from the crystal as relaxed in r²SCAN+D4", "program": "our DFT code", "run_in": "r²SCAN+D4", "as_run": ["Our DFT code strained the relaxed crystal, in r²SCAN+D4."], "in_general": "The cell is strained slightly along each independent direction, its atoms are relaxed, and the elastic constants are read from the stresses, in the ground state's own method and magnetic order. The moduli are Hill's means for a dense polycrystal at 0 K. They say how a perfect crystal gives at first, and nothing of when it yields or breaks. Our DFT code, VASP or ABINIT gives the forces and stresses, and our own scripts fit the constants to them. Outside our DFT code they also relax the atoms, and they correct VASP's stress for its cutoff."}, "notes": ["Our DFT code strained the relaxed crystal, in r²SCAN+D4."], "caution": "Some of these results are doubtful; see the notes after them.", "structure": {"cell": {"a": 6.58}, "sites": [["K", "4a", 0, 0, 0], ["Br", "4b", 0.5, 0.5, 0.5]], "relaxed_in": "r²SCAN+D4", "starting_structure": "a measured one from the Crystallography Open Database"}, "values": {"bulk_modulus_in_GPa": 17, "shear_modulus_in_GPa": 9, "Young's_modulus_in_GPa": 23}, "notes_on_the_results": {"notes": ["Elastic constants in GPa (atoms relaxed under strains of about 1%): C₁₁ = 41.0, C₁₂ = 4.4, C₄₄ = 5.3.", "A polycrystal, by Hill's mean: bulk modulus 16.6 GPa, shear modulus 8.9 GPa, Young's modulus 22.7 GPa, Poisson's ratio 0.27. The crystal is so anisotropic that the mean is only a rough guide, since Reuss's and Voigt's bounds put the shear modulus between 7.4 and 10.5 GPa.", "A scan of these strained cells with the program dftd4 found no sharp step in D4."]}, "run_times": {"this_calculation": ["Our DFT code, r²SCAN+D4 relaxation in a fixed cell for the elastic constants, 3 runs (2 atoms, 7×7×7 k-mesh, 1 step): 1 to 3 s each on 4 vCPUs, summing to 6 s.", "dftd4, D4 dispersion coefficients under strain (2 atoms): 1 s on 4 vCPUs (AMD EPYC).", "Together these used 28 vCPU-seconds."]}}